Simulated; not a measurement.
{"formula": "MnFe2Ti3(PO4)6", "space_group": "P1", "property": "electric field gradients and quadrupole couplings", "method": {"name": "r²SCAN+U (U = 1.7 eV on Mn, 2.5 eV on Fe and 1.4 eV on Ti)", "program": "dft", "known_error": "In our tests on 74 crystals, none a known magnet or with a U, 83 quadrupole couplings lay typically 10% from the measured ones, but small ones can be far off, and in four salts with nearly degenerate d orbitals Fe's Mössbauer splittings were mostly 1.6 to 3 times too large."}, "notes": ["The gradients are for atoms at rest. Vzz is the tensor's principal value of largest size. A coupling is the size of eQVzz/h, for the isotope's tabulated quadrupole moment Q (Stone, IAEA, INDC(NDS)-0833, 2021). A site's number counts its element's sites in the structure's order.", "The gradients are those of the magnetic state, whose order, uneven filling of the orbitals or slight distortion can give a site a gradient or an asymmetry that the structure's symmetry forbids. Where it makes a site's atoms differ, the largest is given. An NQR line leaves out the hyperfine field of that order, which would split it.", "The remaining notes are on the crystal's structure and ground state.", "In our tests on oxides, the gap in r²SCAN with a U missed measured ones by 0.5 eV on average, and was about as often too wide as too narrow.", "r²SCAN+U can choose the wrong magnetic order, or give one to a crystal that really has none.", "With a U, an order of the d orbitals can distort a crystal far more than it really does."], "caution": "Some of these results are doubtful; see the notes after them.", "values": {"sites": {"Mn": {"Vzz_1e21_V_per_m2": 3.02, "asymmetry": 0.22, "Vzz_axis": "at 68° to its shortest bond (to O)", "isotope": "55Mn", "quadrupole_coupling_size_MHz": 24.1, "highest_NQR_line_MHz": 7.16}, "Fe1": {"Vzz_1e21_V_per_m2": 20.5, "asymmetry": 0.57}, "Fe2": {"Vzz_1e21_V_per_m2": 21.5, "asymmetry": 0.27}, "Ti1": {"Vzz_1e21_V_per_m2": 0.85, "asymmetry": 0.71, "isotope": "49Ti", "quadrupole_coupling_size_MHz": 5.06, "highest_NQR_line_MHz": 1.03}, "Ti2": {"Vzz_1e21_V_per_m2": 0.93, "asymmetry": 0.41, "isotope": "49Ti", "quadrupole_coupling_size_MHz": 5.55, "highest_NQR_line_MHz": 1.17}, "Ti3": {"Vzz_1e21_V_per_m2": 1.1, "asymmetry": 0.22, "isotope": "49Ti", "quadrupole_coupling_size_MHz": 6.58, "highest_NQR_line_MHz": 1.4}, "P1": {"Vzz_1e21_V_per_m2": -2.6, "asymmetry": 0.66}, "P2": {"Vzz_1e21_V_per_m2": -3.48, "asymmetry": 0.21}, "P3": {"Vzz_1e21_V_per_m2": -2.58, "asymmetry": 0.68}, "P4": {"Vzz_1e21_V_per_m2": -3.48, "asymmetry": 0.35}, "P5": {"Vzz_1e21_V_per_m2": -2.21, "asymmetry": 0.82}, "P6": {"Vzz_1e21_V_per_m2": -3.49, "asymmetry": 0.3}, "O1": {"Vzz_1e21_V_per_m2": 10.0, "asymmetry": 0.02, "isotope": "17O", "quadrupole_coupling_size_MHz": 6.21, "highest_NQR_line_MHz": 1.86}, "O2": {"Vzz_1e21_V_per_m2": 9.25, "asymmetry": 0.62, "isotope": "17O", "quadrupole_coupling_size_MHz": 5.73, "highest_NQR_line_MHz": 1.61}, "O3": {"Vzz_1e21_V_per_m2": 9.94, "asymmetry": 0.31, "isotope": "17O", "quadrupole_coupling_size_MHz": 6.15, "highest_NQR_line_MHz": 1.81}, "O4": {"Vzz_1e21_V_per_m2": 10.1, "asymmetry": 0.11, "isotope": "17O", "quadrupole_coupling_size_MHz": 6.24, "highest_NQR_line_MHz": 1.87}, "O5": {"Vzz_1e21_V_per_m2": 8.41, "asymmetry": 0.2, "isotope": "17O", "quadrupole_coupling_size_MHz": 5.21, "highest_NQR_line_MHz": 1.55}, "O6": {"Vzz_1e21_V_per_m2": 9.29, "asymmetry": 0.61, "isotope": "17O", "quadrupole_coupling_size_MHz": 5.75, "highest_NQR_line_MHz": 1.62}, "O7": {"Vzz_1e21_V_per_m2": 9.96, "asymmetry": 0.33, "isotope": "17O", "quadrupole_coupling_size_MHz": 6.16, "highest_NQR_line_MHz": 1.81}, "O8": {"Vzz_1e21_V_per_m2": 9.43, "asymmetry": 0.05, "isotope": "17O", "quadrupole_coupling_size_MHz": 5.84, "highest_NQR_line_MHz": 1.75}, "O9": {"Vzz_1e21_V_per_m2": 10.0, "asymmetry": 0.11, "isotope": "17O", "quadrupole_coupling_size_MHz": 6.21, "highest_NQR_line_MHz": 1.86}, "O10": {"Vzz_1e21_V_per_m2": 9.56, "asymmetry": 0.58, "isotope": "17O", "quadrupole_coupling_size_MHz": 5.92, "highest_NQR_line_MHz": 1.68}, "O11": {"Vzz_1e21_V_per_m2": 9.3, "asymmetry": 0.68, "isotope": "17O", "quadrupole_coupling_size_MHz": 5.76, "highest_NQR_line_MHz": 1.61}, "O12": {"Vzz_1e21_V_per_m2": 9.4, "asymmetry": 0.08, "isotope": "17O", "quadrupole_coupling_size_MHz": 5.82, "highest_NQR_line_MHz": 1.74}, "O13": {"Vzz_1e21_V_per_m2": 10.0, "asymmetry": 0.09, "isotope": "17O", "quadrupole_coupling_size_MHz": 6.2, "highest_NQR_line_MHz": 1.86}, "O14": {"Vzz_1e21_V_per_m2": 9.39, "asymmetry": 0.71, "isotope": "17O", "quadrupole_coupling_size_MHz": 5.81, "highest_NQR_line_MHz": 1.61}, "O15": {"Vzz_1e21_V_per_m2": 9.54, "asymmetry": 0.51, "isotope": "17O", "quadrupole_coupling_size_MHz": 5.91, "highest_NQR_line_MHz": 1.69}, "O16": {"Vzz_1e21_V_per_m2": 9.48, "asymmetry": 0.06, "isotope": "17O", "quadrupole_coupling_size_MHz": 5.87, "highest_NQR_line_MHz": 1.76}, "O17": {"Vzz_1e21_V_per_m2": 10.0, "asymmetry": 0.05, "isotope": "17O", "quadrupole_coupling_size_MHz": 6.22, "highest_NQR_line_MHz": 1.87}, "O18": {"Vzz_1e21_V_per_m2": 9.38, "asymmetry": 0.7, "isotope": "17O", "quadrupole_coupling_size_MHz": 5.81, "highest_NQR_line_MHz": 1.61}, "O19": {"Vzz_1e21_V_per_m2": 9.5, "asymmetry": 0.52, "isotope": "17O", "quadrupole_coupling_size_MHz": 5.88, "highest_NQR_line_MHz": 1.68}, "O20": {"Vzz_1e21_V_per_m2": 8.51, "asymmetry": 0.21, "isotope": "17O", "quadrupole_coupling_size_MHz": 5.27, "highest_NQR_line_MHz": 1.57}, "O21": {"Vzz_1e21_V_per_m2": 9.99, "asymmetry": 0.06, "isotope": "17O", "quadrupole_coupling_size_MHz": 6.18, "highest_NQR_line_MHz": 1.85}, "O22": {"Vzz_1e21_V_per_m2": 10.1, "asymmetry": 0.33, "isotope": "17O", "quadrupole_coupling_size_MHz": 6.25, "highest_NQR_line_MHz": 1.84}, "O23": {"Vzz_1e21_V_per_m2": 9.41, "asymmetry": 0.79, "isotope": "17O", "quadrupole_coupling_size_MHz": 5.83, "highest_NQR_line_MHz": 1.6}, "O24": {"Vzz_1e21_V_per_m2": 8.5, "asymmetry": 0.18, "isotope": "17O", "quadrupole_coupling_size_MHz": 5.26, "highest_NQR_line_MHz": 1.57}}}, "structure": {"cell": {"a": 8.443, "b": 8.518, "c": 8.519, "alpha": 60.83, "beta": 61.1, "gamma": 61.12}, "sites": [["Mn", "1a", 0, 0, 0], ["Fe", "1a", 0.1384, 0.1439, 0.1405], ["Fe", "1a", 0.6404, 0.6451, 0.6419], ["Ti", "1a", 0.2844, 0.289, 0.2864], ["Ti", "1a", 0.4973, 0.4993, 0.4972], ["Ti", "1a", 0.7876, 0.7932, 0.7908], ["P", "1a", 0.0966, 0.6831, 0.4006], ["P", "1a", 0.1943, 0.599, 0.8956], ["P", "1a", 0.3988, 0.1008, 0.6829], ["P", "1a", 0.5935, 0.8995, 0.1921], ["P", "1a", 0.6822, 0.4027, 0.0994], ["P", "1a", 0.8958, 0.195, 0.5958], ["O", "1a", 0.025, 0.6533, 0.8319], ["O", "1a", 0.0574, 0.2008, 0.4011], ["O", "1a", 0.1035, 0.8714, 0.2445], ["O", "1a", 0.1401, 0.5227, 0.334], ["O", "1a", 0.1754, 0.7481, 0.9524], ["O", "1a", 0.1972, 0.4049, 0.0576], ["O", "1a", 0.2433, 0.1036, 0.8718], ["O", "1a", 0.2477, 0.6152, 0.4907], ["O", "1a", 0.3337, 0.1437, 0.5209], ["O", "1a", 0.3907, 0.5661, 0.7348], ["O", "1a", 0.3976, 0.0605, 0.1962], ["O", "1a", 0.4862, 0.2529, 0.617], ["O", "1a", 0.5224, 0.3344, 0.1408], ["O", "1a", 0.5569, 0.9038, 0.7017], ["O", "1a", 0.5609, 0.7373, 0.3855], ["O", "1a", 0.6137, 0.489, 0.2516], ["O", "1a", 0.6483, 0.8374, 0.0233], ["O", "1a", 0.699, 0.5615, 0.9033], ["O", "1a", 0.7359, 0.3904, 0.5604], ["O", "1a", 0.7436, 0.9576, 0.1726], ["O", "1a", 0.8327, 0.0269, 0.6479], ["O", "1a", 0.8733, 0.2483, 0.1042], ["O", "1a", 0.8975, 0.7007, 0.5571], ["O", "1a", 0.9532, 0.173, 0.7465]], "relaxed_in": "r²SCAN+U (U = 1.7 eV on Mn, 2.5 eV on Fe and 1.4 eV on Ti)", "starting_structure": "a calculated one from the Materials Project"}, "ground_state": {"method": "r²SCAN+U", "program": "dft", "energy_above_hull_meV_per_atom": 26, "magnetic_order": "antiferromagnetic"}, "notes_on_the_results": {"notes": ["By Löwdin's projections, Mn's d orbitals hold 5.21 electrons, and dxy + dx²−y² − (dxz + dyz)/2 − dz² is +0.01, with z along the axis of Vzz. These counts move charge from anions to cations, so they compare only between sites with like neighbours, and to about 0.03 electron. A positive imbalance makes Vzz more positive, but uneven p orbitals, which aren't counted, often outweigh it.", "Where the asymmetry is near 1, Vzz's sign and axis say little.", "The remaining notes are on the crystal's structure and ground state.", "The crystal's structure is within 0.1 Å of space group R3.", "The crystal's relaxation began in space group R3 with 36 atoms in the primitive cell, and didn't keep that symmetry.", "The electrons with a U may settle in several states, and this is the lowest that a search found in this cell."]}, "run_times": {"this_property": ["r²SCAN+U single point with electric field gradients (72 atoms, 72 k-points, spin-polarised): 23 min on 16 vCPUs (AMD EPYC).", "r²SCAN+U single point (72 atoms, 72 k-points, spin-polarised): 11 min on 32 vCPUs (AMD EPYC).", "Together these used 12 vCPU-hours."]}}